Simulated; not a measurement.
{"formula": "Li4SnOsO6", "space_group": "C2", "property": "refractive index and optical absorption", "method": {"name": "r²SCAN by independent particles, moved to HSE06's gap, without excitons, local fields, phonons or spin–orbit coupling", "program": "dft", "known_error": "We have no test on magnets, and in our tests on 54 other crystals with direct gaps over 1.2 eV, it missed the refractive index measured below the gap by 3% on average."}, "notes": ["Spin–orbit coupling, which is left out, may change the gap and this spectrum.", "The onsets share the error of HSE06's gap. In our one test on a magnet of a 4d or 5d metal HSE06's gap was about 2 eV wider than the measured one, and in 44 magnetic insulators of 3d metals it missed by 0.7 eV on average.", "The remaining notes are on the crystal's structure and ground state.", "r²SCAN can choose the wrong magnetic order, or give one to a crystal that really has none."], "caution": "Some of these results are doubtful; see the notes after them.", "values": {"refractive_index_at_long_wavelengths": 2.24, "electronic_permittivity": 5.07, "refractive_index_at_589_nm": 2.11, "refractive_index_at_589_nm_by_polarisation": {"along a": 1.75, "perpendicular to the ab plane": 1.89, "along b": 2.68}, "birefringence_at_long_wavelengths": 0.528, "birefringence_at_589_nm": 0.937, "abbe_number": null, "onset_of_direct_absorption_at_1_per_μm_eV": 1.84, "onset_above_band_gap_eV": 0.03, "onset_of_direct_absorption_at_10_per_μm_eV": 1.89, "direct_absorption_at_589_nm_per_μm": 42, "efficiency_of_an_ideal_solar_cell_0.5_μm_thick_by_direct_absorption_percent": 16.5}, "structure": {"cell": {"a": 5.286, "b": 9.094, "c": 5.136, "beta": 109.83}, "sites": [["Li", "2a", 0, 0, 0], ["Li", "2a", 0, 0.3166, 0], ["Li", "2a", 0, 0.6858, 0], ["Li", "2b", 0, 0.1657, 0.5], ["Sn", "2b", 0, 0.4978, 0.5], ["Os", "2b", 0, 0.8325, 0.5], ["O", "4c", 0.2291, 0.6682, 0.7358], ["O", "4c", 0.2459, 0.8375, 0.2659], ["O", "4c", 0.2448, 0.986, 0.7308]], "relaxed_in": "r²SCAN", "starting_structure": "a calculated one from the Open Quantum Materials Database"}, "ground_state": {"method": "r²SCAN", "program": "dft", "energy_above_hull_meV_per_atom": 67, "magnetic_order": "ferromagnetic", "kind_of_order_is_decided_in_this_method": false}, "notes_on_the_results": {"notes": ["Every transition is moved up by 1.24 eV, which makes the least direct gap 1.84 eV, as in HSE06. The band gap in HSE06 is 1.81 eV, and without phonons nothing is absorbed between the two. The calculated cell, of 48 atoms, is nearly 4 copies of a smaller one, whose bands it folds together, so the least direct gap here may be an indirect gap of that smaller cell.", "The transition across r²SCAN's least direct gap is forbidden or nearly so: its Kane energy 2|p|²/m is under 0.01 eV. No transition at that point up to 3.0 eV higher has a mean Kane energy of 1 eV. But absorption is strong just above that gap, so the transition across the least direct gap doesn't describe the edge.", "The polarisations' onsets lie close together: their spread, from where one reaches 1 per μm to where all do, is 0.06 eV.", "Up to 9 eV, the mean ε₂, smoothed by 0.1 eV, has peaks of 9.9 at 2.0 eV, 2.8 at 5.5 eV and 6.6 at 8.5 eV.", "Light of 589 nm lies above the direct gap, so the index there is the real part of a complex one, which we haven't tested and which can change fast with the wavelength. The mean index doesn't rise from 656 nm to 486, where it is 3.66 and 1.21, so it has no Abbe number.", "The mean indices, the absorption, its onsets and the efficiency are from n and k averaged over the three principal polarisations, whose permittivities are the eigenvalues of the complex tensor. The electronic permittivity is the mean of those eigenvalues in the static limit, and so needn't be the mean index squared. At 589 nm the three polarisations have indices of 1.75, 1.89 and 2.68, and coefficients 4πk/λ of 89, 4.0 and 32 per μm. Where the polarisations differ much, a real film or powder can be far from their mean, depending on its grains' size and orientation. Strong transitions at lower photon energies push at least one polarisation's ε₁ near or below zero there. Local fields and those transitions' lifetimes would move and weaken that resonance, so the values at this wavelength are only rough.", "Sunlight (AM1.5G) offers 19.3 mA/cm² above the band gap of 1.81 eV, of which a film 500 nm thick on a mirror, with no reflection at its front, absorbs 12.0. With only the radiative loss of a perfect absorber with that gap, a film's efficiency would be 16.5%. That is as uncertain as the absorption near the edge.", "At photon energies where a polarisation has a negative ε₁ and an ε₂ under 0.05, it reflects light and hardly absorbs it, so its k counts as zero in the absorption, the onsets and the efficiency.", "The shift exceeds the gap that it corrects, so the strength of the absorption near the edge is uncertain. Where that absorption is strong, the index is uncertain too, even at long wavelengths. In a magnet one shift for all transitions is crude, and those within an ion's own shell, which colour many such crystals, are missing. Its magnetic order, with its orbitals, has less symmetry than the given structure, and so adds to any difference between polarisations. Domains, or warmth, would average that part out. If p, d or f levels of Os form a band edge, spin–orbit coupling mixes them, which can brighten a weak or forbidden transition, though not one that parity forbids.", "HSE06 can hold up moments and open a false gap in a compound of a 4d or 5d metal that is really a metal, as many ruthenates and molybdates are.", "The remaining notes are on the crystal's structure and ground state.", "The magnetic order is undecided, since an order that lay near or below parallel spins in rougher runs has no final run on this structure.", "A distortion to a lower symmetry shifts atoms by up to 0.05 Å, which is averaged out in the structure that is given.", "Without a U, the gap in r²SCAN of a compound with moments on an open d shell can be several times too narrow.", "The ground state leaves out spin–orbit coupling, which is strong on Os, and can change or remove the moments, and with them the order and any gap.", "By the formula's charges, its Os has four 5d electrons, and in an octahedron spin–orbit coupling usually leaves such an ion with no moment (J = 0). So the real crystal may well have no moments on Os, and no order of them. In our tests K₂OsBr₆ and Ba₂YIrO₆ kept their moments even with the coupling, though both are really non-magnetic (Warzanowski et al., doi:10.1103/PhysRevB.108.125120, 2023; and Hammerath et al., arXiv:1707.06027, 2017).", "The bands, in both functionals, are those of the cell of 48 atoms that gives the energy. It is made of copies or near copies of a smaller one, of 12 atoms, but a fresh r²SCAN run in that ended 4.4 meV per atom higher, with a gap of 0.25 eV on its own k-mesh. Such a difference can come from another state of the electrons, from a slight distortion that is lost, or from the k-mesh.", "A further r²SCAN start on the same structure and k-points, with the DFT code's light search for a lower state, ended at the same energy, as far as two builds can be compared. That search tries few states, and is no full test of this one's stability, so there may be a lower one, with other bands.", "The r²SCAN runs with spin–orbit coupling give no gap here, since they weren't set up from these bands."]}, "run_times": {"this_property": ["HSE06 single point with band energies (48 atoms, 18 k-points, bands at 8 k-points, spin-polarised): 14 min on 16 vCPUs (Intel Xeon).", "PBEsol+U single point, 2 runs (48 atoms, 9 k-points, spin-polarised): 21 to 34 s each on 16 vCPUs (Intel Xeon).", "PBEsol+U search for the lowest filling of the orbitals (48 atoms, 9 k-points, spin-polarised, light settings): 3.3 min on 16 vCPUs (Intel Xeon).", "HSE06 single point with band energies (48 atoms, 18 k-points, bands at 8 k-points, spin-polarised): 76 min on 16 vCPUs (Intel Xeon).", "r²SCAN single point with independent-particle optics, 2 runs (48 atoms, 96 k-points, spin-polarised): 4.0 min (1 k-point for the optics, 78 empty bands) and 2.7 h (134 empty bands, k·p interpolation between the k-points) on 16 vCPUs (Intel Xeon).", "Together these used 70 vCPU-hours.", "Of these, the runs added for an absorption spectrum (methods run: r²SCAN) used 44 vCPU-hours.", "A calculation may also rest on runs that weren't added for it."]}}